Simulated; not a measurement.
{"guest": "P", "face": "Al(111)", "about": "P in place of Al, from the face inwards. That bears on whether it gathers at the face of a growing film of Al, or is buried in it.", "method": "Plane-wave PAW DFT in VASP 6.6.1, with its usual datasets at 450 eV. rev-vdW-DF2 made the structures, from the proposals of the learned potential PET-MAD. RPBE, BEEF-vdW and r²SCAN+rVV10 are single points on those, with all lengths scaled to each one's own lattice. The face is an ideal one, in a small cell with no other defect, and energies are electronic unless they say otherwise. The slab is Al42, 11.7 Å thick with its lowest 14 atoms held, in a cell of 0.49 nm² by 25.2 Å. Its k-mesh is 3×3 for structures and 7×7 for energies, which are extrapolated from a Gaussian smearing of 0.2 eV, and have a dipole correction. The slab's runs have no spin, and each state was tested for a magnet from one start in rev-vdW-DF2. Against rev-vdW-DF2's, lengths are +0.6% in RPBE, -0.4% in BEEF-vdW, -1.3% in r²SCAN+rVV10. The guest is counted from PH3 less 3/2 H2, in the gas, and the atom that it replaces from solid Al.", "search": "One Al atom was replaced in each of 3 of its planes. At each site, PET-MAD relaxed 32 starts up to 1.5 Å off the site, and DFT the lowest one or two that stayed within 2.4 Å of it and left the other atoms on theirs. Any structure in which whole planes of the film had slid was set aside, even if lower, since these values are for the unfaulted film. The guest may be lower between the atoms, on top of the face, or where a neighbour has filled the site, none of which is sought here, and nor is any barrier.", "known_errors": ["Our check against measurements, mostly quoted ones, had only lone atoms in pure metals, with no halogen and only two on a lattice site. It added the interstitials' zero-point energies. For the deepest H's energy against the enthalpy of solution in the bulk, in 14 cases (H), rev-vdW-DF2 was off by a mean 0.11 eV (24% of their mean size), and by 21% in the changes between them, which met our mark. The first figure is 42% in RPBE, 52% in BEEF-vdW and 23% in r²SCAN+rVV10. For the face's state against the deepest, beside the enthalpy of segregation, in 15 cases (C, S, Si and H), rev-vdW-DF2 was off by a mean 0.29 eV (23% of their mean size), and by 56% in the changes between them, which missed our mark. The first figure is 25% in RPBE, 25% in BEEF-vdW and 30% in r²SCAN+rVV10. Those on a lattice site were off by 0.70 eV (50%) and 0.75 eV (79%), against measurements that we had marked beforehand as weak.", "In random samples, the differences between a case's states and tops moved by a mean 0.01 eV (1% of their mean size) and at most 0.10 eV, in 174 cases, with two more k-points each way in rev-vdW-DF2. Lone atoms' formation energies then moved by a mean 0.01 eV (1% of their mean size) and at most 0.14 eV, in 171 cases. The Bader charges' grid wasn't tested.", "Our DFT code, a second code with its own datasets, differed on the energies between states and tops by a mean 0.02 eV (1% of their mean size) and at most 0.14 eV, in 122 cases, and in r²SCAN+rVV10 by a mean 0.02 eV (1% of their mean size) and at most 0.15 eV, in 122 cases. It didn't repeat the formation energies.", "On lattice sites, a larger slab moved those differences in rev-vdW-DF2 by a mean 0.11 eV (13% of their mean size) and at most 0.53 eV, in 18 cases, and the formation energies by a mean 0.09 eV (5% of their mean size) and at most 0.59 eV, in 20 cases.", "Between the atoms, a larger slab moved those differences in rev-vdW-DF2 by a mean 0.08 eV (4% of their mean size) and at most 0.37 eV, in 9 cases, and the formation energies by a mean 0.05 eV (4% of their mean size) and at most 0.20 eV, in 9 cases.", "With three times the starts, on the same potential, 1 of 119 states and 1 of 15 tops were new or over 0.05 eV lower."], "sites": [{"site_under_the_outermost_atoms_Å": 0.0, "the_guest_lies": "in the site", "formation_energy_eV": {"rev-vdW-DF2": -0.26, "RPBE": 0.23, "BEEF-vdW": -0.05, "r²SCAN+rVV10": 0.06, "range": "0.49 eV, 327% of their mean size", "signs": "differ"}, "energy_over_that_at_4.7_Å_eV": {"rev-vdW-DF2": -0.33, "RPBE": -0.4, "BEEF-vdW": -0.42, "r²SCAN+rVV10": -0.41, "range": "0.09 eV, 23% of their mean size", "signs": "agree"}, "in_rev-vdW-DF2": {"move_off_the_site_Å": 0.8, "height_over_the_clean_face's_outermost_atoms_Å": -0.05, "nearest_neighbours_Å": {"Al": [2.41, 2.45, 2.49, 2.72]}, "bader_charge_e": -1.8, "largest_move_of_a_film_atom_Å": 0.28, "it_and_its_neighbours_Å": "P 0.00 0.00 -0.05; Al 0.19 2.40 -0.08; Al 2.42 0.39 -0.03; Al 0.62 0.60 -2.38; Al -2.44 1.21 -0.11"}}, {"site_under_the_outermost_atoms_Å": 2.4, "the_guest_lies": "in the site", "formation_energy_eV": {"rev-vdW-DF2": 0.07, "RPBE": 0.62, "BEEF-vdW": 0.35, "r²SCAN+rVV10": 0.44, "range": "0.55 eV, 149% of their mean size", "signs": "agree"}, "energy_over_that_at_4.7_Å_eV": {"rev-vdW-DF2": -0.01, "RPBE": -0.01, "BEEF-vdW": -0.02, "r²SCAN+rVV10": -0.04, "range": "0.03 eV, of values near zero", "signs": "too near zero to tell"}, "in_rev-vdW-DF2": {"move_off_the_site_Å": 0.14, "height_over_the_clean_face's_outermost_atoms_Å": -2.51, "nearest_neighbours_Å": {"Al": [2.73, 2.75, 2.76, 2.77, 2.78, 2.81, 2.84, 2.87, 2.89, 2.91, 2.94, 2.98]}, "bader_charge_e": -1.57, "largest_move_of_a_film_atom_Å": 0.1, "it_and_its_neighbours_Å": "P 0.00 0.00 -2.51; Al 1.07 1.18 -4.73; Al -1.62 0.23 -4.72; Al 0.52 2.71 -2.41; Al 0.55 -1.61 -4.69; Al -2.14 1.77 -2.43; Al 2.68 0.85 -2.42; Al -2.66 -1.01 -2.40; Al -0.56 1.44 -0.09; Al 2.15 -1.93 -2.40; Al -0.53 -2.85 -2.41; Al 1.61 -0.38 -0.08; Al -1.06 -1.35 -0.08"}}, {"site_under_the_outermost_atoms_Å": 4.7, "the_guest_lies": "in the site", "formation_energy_eV": {"rev-vdW-DF2": 0.08, "RPBE": 0.63, "BEEF-vdW": 0.37, "r²SCAN+rVV10": 0.47, "range": "0.55 eV, 142% of their mean size", "signs": "agree"}, "in_rev-vdW-DF2": {"move_off_the_site_Å": 0.41, "height_over_the_clean_face's_outermost_atoms_Å": -4.29, "nearest_neighbours_Å": {"Al": [2.53, 2.54, 2.54, 2.87, 2.87, 2.88, 2.89, 2.9, 2.9]}, "bader_charge_e": -1.78, "largest_move_of_a_film_atom_Å": 0.08, "it_and_its_neighbours_Å": "P 0.00 0.00 -4.29; Al -0.56 1.59 -2.40; Al 1.67 -0.32 -2.41; Al -1.09 -1.30 -2.41; Al 0.56 2.78 -4.75; Al -2.16 1.84 -4.75; Al -2.69 -0.94 -4.75; Al 2.70 0.93 -4.75; Al -0.51 -2.82 -4.75; Al 2.16 -1.89 -4.75"}}], "run_times": ["rev-vdW-DF2 single points on a crystal at several volumes in VASP (1 atoms): 364 s on 16 vCPUs (AMD EPYC).", "RPBE single points on a crystal at several volumes in VASP (1 atoms): 19 s on 16 vCPUs (AMD EPYC).", "BEEF-vdW single points on a crystal at several volumes in VASP (1 atoms): 347 s on 16 vCPUs (AMD EPYC).", "r²SCAN+rVV10 single points on a crystal at several volumes in VASP (1 atoms): 100 s on 16 vCPUs (AMD EPYC).", "a search with the learned potential PET-MAD, 4 runs (42 atoms): 37 to 62 s each on 16 vCPUs (AMD EPYC).", "rev-vdW-DF2 relaxation of a slab in VASP, with the learned potential PET-MAD choosing the steps, 6 runs (42 atoms): 209 to 419 s each on 16 vCPUs (AMD EPYC).", "rev-vdW-DF2 single point on a slab in VASP, with Bader's charges by critic2, 4 runs (42 atoms): 309 to 884 s each on 16 vCPUs (AMD EPYC).", "RPBE, BEEF-vdW and r²SCAN+rVV10 single points on a slab in VASP, 4 runs (42 atoms): 963 to 1,186 s each on 16 vCPUs (AMD EPYC).", "rev-vdW-DF2 test for spin in VASP, 4 runs (42 atoms): 405 to 491 s each on 16 vCPUs (AMD EPYC).", "rev-vdW-DF2 relaxation of a molecule, and its single points in four functionals, in VASP, 2 runs (2 to 4 atoms): 132 to 197 s each on 16 vCPUs (AMD EPYC)."]}